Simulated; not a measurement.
{"material": "Pnma SrRuO₃(010) on Fm-3m Pt(100)", "family": "joints between two conductors", "design": {"substrate": "Pt", "film": "SrRuO3", "fit": 1}, "method": "One abrupt interface between two stoichiometric slabs in vacuum, at 0 K, with the film strained to the substrate. Indices are on the axes of each space group's standard setting. Each crystal was relaxed beforehand in r²SCAN+rVV10 in VASP. The learned potential PET-MAD ranked its faces and endings, and with D3 chose the arrangement, and but for magnetic metals and some other magnets set the film's thinning and inner displacements and each slab's far face, which DFT holds as they are. r²SCAN+rVV10 in our DFT code (PAW, 480 eV, dipole correction) relaxed up to 6 Å on each side of the interface, and the same atoms of each slab alone, for up to three pairs of endings. The values are those of the pair with the highest work of separation less the cost of its two cuts, which is the potential's less what the bare slabs gain in DFT.", "check_against_measurements": {"summary": "The works were compared with published values for 30 pairs. The 6 pairs of solid elements, whose values rest on estimated surface energies, were 0.27 J/m² off (root mean square), but the 24 of a metal on a carbide, nitride or boride, mostly measured as liquid drops and then raised by 28% (the median by which the solid metals' calculated surface energies exceed their liquids' measured surface tensions), were 1.3 J/m² too high on average, and their differences hardly beat predicting none (1.15 against 1.26 J/m²). The work functions of 41 faces, nearly all of elements, were 0.31 eV off, and 0.11 eV too low on average. Works between other compounds, and the distance, are unchecked. About a fifth of the library was added after this comparison: most of its magnets, ordered alloys and semimetals, every crystal of over 24 atoms, and those with Pr, Nd or a noble gas.", "properties": {"work of separation": {"bar": "missed, with an error in a change of 1.18 J/m², against a bar of 0.45 and 1.44 for predicting no change", "least_change_taken_as_resolved": "1.45 J/m²"}, "contact potential": {"bar": "missed, with an error in a change of 0.41 eV, against a bar of 0.30 and 0.82 for predicting no change", "least_change_taken_as_resolved": "0.45 eV"}}}, "warnings": ["Nothing tests how far the two crystals would react in time, or whether this interface could be grown. Other faces, endings or oxygen contents can give very different values."], "substrate": {"formula": "Pt", "space_group": "Fm-3m", "lattice_lengths_A": [3.935, 3.935, 3.935], "face": "(100)", "cells_in_the_ending": 1, "outer_planes_before_relaxing": "Pt, Pt at 2.0 Å", "bare_work_function_eV": 5.83}, "film": {"formula": "SrRuO3", "space_group": "Pnma", "lattice_lengths_A": [5.531, 7.848, 5.568], "face": "(010)", "cells_in_the_ending": 1, "outer_planes_before_relaxing": "Ru₂O₂, O₂ at 0.5 Å, Sr₂O₂ at 2.2 Å", "on_the_relaxed_bare_face": "each element's outermost atom lies at a depth of 0.0 Å for O, 0.3 Å for Ru and 2.1 Å for Sr", "note": "The lattice lengths are the unstrained crystal's, and the bare levels the strained film's.", "bare_work_function_eV": 4.8}, "fit": "1 cell of SrRuO₃(010) on 4 of Pt(100), with [001] along [011], in 31.0 Å² and 54 atoms; the film is strained by +0.6% and −0.1% in the plane and −0.3% along its normal", "values": {"work_of_separation_J_per_m2": 2.51, "shortest_distance_across_A": 2.01, "contact_potential_eV": -1.03}, "standard_errors": {}, "definitions": {"work_of_separation_J_per_m2": "The energy to part the interface into two relaxed slabs, with the film still strained.", "shortest_distance_across_A": "The shortest distance between an atom of the substrate and one of the film.", "contact_potential_eV": "The film's work function less the substrate's, on the bare faces that join."}, "search": ["the learned potential PET-MAD, with D3's dispersion, relaxed 32 placings of 2 pairs of endings, and has a work of separation of 2.57 J/m² for this one", "SrRuO₃ ends, before relaxing and in one cell of its face, in Ru₂O₂, O₂ at 0.5 Å, Sr₂O₂ at 2.2 Å", "in the search, ferromagnetic SrRuO₃ kept its bulk's structure throughout"], "other_endings": ["in the same DFT with SrRuO₃ ending in Sr₂O₂, Ru₂O₂ at 1.8 Å, O₂ at 2.2 Å, which ranks 0.97 J/m² behind: contact potential −3.73 eV and work of separation 1.47 J/m², with a bare work function of 2.10 eV for SrRuO₃ and O–Pt nearest across (its joined cell's furthest atom, of O, moved 0.11 Å)"], "bonding": "shortest distance across 2.01 Å (O–Pt, the film's atom first); contacts within 1.17 times their covalent radii and 0.7 Å of both atoms' shortest: O–Pt 6.5 per nm² at 2.01 Å, Ru–Pt 12.9 per nm² at 2.72–3.19 Å", "structure": {"cell_A": [[5.566, 0.0, 0.0], [0.0, 5.566, 0.0], [0.0, 0.0, 35.84]], "symbols": "Pt Pt Pt Pt Pt Pt Pt Pt Pt Pt Pt Pt Pt Pt Pt Pt Pt Pt Pt Pt Pt Pt Pt Pt Sr Sr O O O O Ru Ru O O Sr Sr O O O O Ru Ru O O Sr Sr O O O O Ru Ru O O", "substrate_atoms": 24, "positions_from_the_learned_potential_A": [[1.39, 1.39, 7.03], [5.57, 5.57, 8.94], [1.39, 1.39, 10.9], [0.01, 0.01, 12.87], [1.38, 1.36, 14.85], [0.01, 5.38, 16.82], [1.39, 4.18, 7.03], [5.57, 2.78, 8.94], [1.39, 4.17, 10.9], [5.56, 2.8, 12.87], [1.4, 4.15, 14.81], [0.01, 2.6, 16.82], [4.17, 1.39, 7.03], [2.78, 5.57, 8.94], [4.17, 1.39, 10.9], [2.79, 0.0, 12.85], [4.17, 1.37, 14.81], [2.8, 5.46, 16.79], [4.17, 4.18, 7.03], [2.78, 2.78, 8.94], [4.17, 4.17, 10.9], [2.78, 2.79, 12.86], [4.19, 4.15, 14.86], [2.79, 2.68, 16.79], [4.17, 1.9, 28.81], [1.42, 4.68, 28.81], [4.49, 4.53, 28.81], [1.09, 1.75, 28.81], [2.63, 3.33, 27.08], [2.95, 0.54, 27.08], [1.4, 1.77, 26.86], [4.18, 4.55, 26.86], [0.17, 0.22, 26.63], [5.41, 3.0, 26.63], [4.2, 1.65, 24.9], [1.38, 4.43, 24.9], [3.88, 4.57, 24.9], [1.71, 1.79, 24.9], [5.41, 3.0, 23.17], [0.17, 0.22, 23.17], [4.18, 4.55, 22.94], [1.4, 1.77, 22.94], [2.95, 0.54, 22.72], [2.63, 3.33, 22.72], [4.17, 1.9, 20.99], [1.42, 4.68, 20.99], [4.49, 4.53, 20.99], [1.09, 1.75, 20.99], [2.63, 3.33, 19.26], [2.95, 0.54, 19.26], [1.4, 1.77, 19.03], [4.18, 4.55, 19.03], [0.17, 0.22, 18.81], [5.41, 3.0, 18.81]], "relaxed_positions_A": [[1.39, 1.39, 7.03], [5.57, 5.57, 8.94], [1.39, 1.39, 10.9], [0.01, -0.0, 12.85], [1.38, 1.36, 14.84], [0.03, 5.45, 16.83], [1.39, 4.18, 7.03], [5.57, 2.78, 8.94], [1.39, 4.17, 10.9], [5.56, 2.78, 12.85], [1.38, 4.14, 14.79], [-0.01, 2.67, 16.83], [4.17, 1.39, 7.03], [2.78, 5.57, 8.94], [4.17, 1.39, 10.9], [2.79, -0.01, 12.85], [4.19, 1.36, 14.79], [2.79, 5.48, 16.77], [4.17, 4.18, 7.03], [2.78, 2.78, 8.94], [4.17, 4.17, 10.9], [2.78, 2.77, 12.85], [4.19, 4.14, 14.84], [2.78, 2.7, 16.77], [4.17, 1.9, 28.8], [1.42, 4.68, 28.8], [4.49, 4.54, 28.8], [1.09, 1.76, 28.8], [2.63, 3.33, 27.06], [2.95, 0.55, 27.06], [1.4, 1.78, 26.84], [4.18, 4.56, 26.84], [0.17, 0.22, 26.62], [5.41, 3.01, 26.62], [4.2, 1.65, 24.88], [1.38, 4.44, 24.88], [3.88, 4.58, 24.88], [1.71, 1.8, 24.88], [5.42, 3.02, 23.18], [0.16, 0.24, 23.18], [4.18, 4.56, 22.93], [1.41, 1.78, 22.93], [2.95, 0.55, 22.72], [2.63, 3.33, 22.72], [4.19, 1.91, 20.99], [1.4, 4.69, 20.99], [4.53, 4.52, 21.0], [1.05, 1.74, 21.0], [2.69, 3.29, 19.48], [2.9, 0.5, 19.48], [1.5, 1.8, 18.99], [4.08, 4.58, 18.99], [0.18, 0.21, 18.8], [5.4, 2.99, 18.8]], "largest_force_eV_per_A": 0.028}, "run_times": ["structure search with the learned potential PET-MAD and D3 (54 atoms): 66 s on 16 vCPUs (AMD EPYC).", "r²SCAN+rVV10 relaxation of a slab in our DFT code, 5 runs (24 to 54 atoms): 48 to 1,541 s each on 16 vCPUs (Intel Xeon).", "r²SCAN+rVV10 single point of a slab in our DFT code, 5 runs (24 to 54 atoms): 40 to 658 s each on 16 vCPUs (Intel Xeon)."]}